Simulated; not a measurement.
{"formula": "CaAu2Si", "space_group": "Cmcm", "property": "electric field gradients and quadrupole couplings", "method": {"name": "r²SCAN", "program": "dft", "known_error": "These runs use's own PAW data, which differ from the ground state's."}, "notes": ["The gradients are for atoms at rest. Vzz is the tensor's principal value of largest size. A coupling is the size of eQVzz/h, for the isotope's tabulated quadrupole moment Q (Stone, IAEA, INDC(NDS)-0833, 2021). A site's number counts its element's sites in the structure's order.", "Spin–orbit coupling is left out, which can move the gradients at and beside Au. In our tests it moved some heavy elements' by next to nothing, and Bi's in Bi₂Se₃ by over half."], "caution": "Some of these results are doubtful; see the notes after them.", "structure": {"cell": {"a": 4.203, "b": 18.341, "c": 4.327}, "sites": [["Ca", "4c", 0, 0.1052, 0.25], ["Au", "4c", 0, 0.4546, 0.25], ["Au", "4c", 0, 0.7487, 0.25], ["Si", "4c", 0, 0.3246, 0.25]], "relaxed_in": "r²SCAN", "starting_structure": "a calculated one from the Alexandria database"}, "values": {"sites": {"Ca": {"Vzz_1e21_V_per_m2": -1.05, "asymmetry": 0.47, "isotope": "43Ca", "quadrupole_coupling_size_MHz": 1.03, "highest_NQR_line_MHz": 0.216}, "Au1": {"Vzz_1e21_V_per_m2": 33.8, "asymmetry": 0.59, "Vzz_axis": "along a", "isotope": "197Au", "quadrupole_coupling_size_MHz": 447, "highest_NQR_line_MHz": 236}, "Au2": {"Vzz_1e21_V_per_m2": -1.11, "asymmetry": 0.69, "Vzz_axis": "along b", "isotope": "197Au", "quadrupole_coupling_size_MHz": 14.7, "highest_NQR_line_MHz": 7.93}, "Si": {"Vzz_1e21_V_per_m2": -0.64, "asymmetry": 0.5}}}, "ground_state": {"method": "r²SCAN", "program": "dft", "energy_above_hull_meV_per_atom": 38, "magnetic_order": "none"}, "notes_on_the_results": {"notes": ["At Au2, a coarser mesh of k-points changes the gradient by 17%.", "By Löwdin's projections in the DFT code, Au1's d orbitals hold 9.66 electrons, and dxy + dx²−y² − (dxz + dyz)/2 − dz² is −0.06, with z along the axis of Vzz; Au2's d orbitals hold 9.58 electrons, and dxy + dx²−y² − (dxz + dyz)/2 − dz² is +0.01, with z along the axis of Vzz. These counts move charge from anions to cations, so they compare only between sites with like neighbours, and to about 0.03 electron. A positive imbalance makes Vzz more positive, but uneven p orbitals, which aren't counted, often outweigh it.", "The gradient at Au1 and Au2 is less sure than the known error says. Those of linear gold(I) were 11 to 38% too small, and those of square-planar gold(III) up to 1.9 mm/s off, most of all where the measured one is near zero.", "At Ca and Si, a coarser mesh of k-points may change the gradient by up to a quarter, or by 0.04 × 10²¹ V/m² where it is small."]}, "run_times": {"this_property": ["r²SCAN single point with electric field gradients (8 atoms, 2,560 k-points): 2.8 min on 4 vCPUs (Intel Xeon).", "r²SCAN single point with electric field gradients on a coarser k-mesh as a check (8 atoms, 1,200 k-points): 2.0 min on 4 vCPUs (Intel Xeon).", "r²SCAN single point (8 atoms, 540 k-points): 27 s on 4 vCPUs (AMD EPYC).", "Together these used 21 vCPU-minutes."]}}